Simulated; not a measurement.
{"formula": "Hf2NbCo2", "space_group": "Immm", "property": "electric field gradients and quadrupole couplings", "method": {"name": "r²SCAN", "program": "dft", "known_error": "In our tests on 74 crystals, 83 quadrupole couplings of various elements lay typically 10% from the measured ones, and within 25% four times in five, though small ones can be far off."}, "notes": ["The gradients are for atoms at rest. Vzz is the tensor's principal value of largest size. A coupling is the size of eQVzz/h, for the isotope's tabulated quadrupole moment Q (Stone, IAEA, INDC(NDS)-0833, 2021).", "Spin–orbit coupling is left out, which can move the gradients at and beside Hf. In our tests it moved some heavy elements' by next to nothing, and Bi's in Bi₂Se₃ by over half.", "The remaining notes are on the crystal's structure and ground state.", "r²SCAN puts the magnetic metals Cr, Fe and Co too low in energy beside many of their compounds, so one that has been made can seem unstable, most of all where that element is among its competing phases."], "caution": "Some of these results are doubtful; see the notes after them.", "structure": {"cell": {"a": 3.813, "b": 5.295, "c": 8.139}, "sites": [["Hf", "4i", 0, 0, 0.2991], ["Nb", "2b", 0, 0.5, 0.5], ["Co", "4g", 0, 0.2709, 0]], "relaxed_in": "r²SCAN", "starting_structure": "a calculated one from the Alexandria database"}, "values": {"sites": {"Hf": {"Vzz_1e21_V_per_m2": -7.35, "asymmetry": 0.89, "isotope": "177Hf", "quadrupole_coupling_size_MHz": 599, "highest_NQR_line_MHz": 117}, "Nb": {"Vzz_1e21_V_per_m2": 8.74, "asymmetry": 0.31, "Vzz_axis": "along c", "isotope": "93Nb", "quadrupole_coupling_size_MHz": 67.6, "highest_NQR_line_MHz": 11.2}, "Co": {"Vzz_1e21_V_per_m2": 2.11, "asymmetry": 0.25, "isotope": "59Co", "quadrupole_coupling_size_MHz": 21.4, "highest_NQR_line_MHz": 4.57}}}, "ground_state": {"method": "r²SCAN", "program": "dft", "energy_above_hull_meV_per_atom": 165, "magnetic_order": "none"}, "notes_on_the_results": {"notes": ["By Löwdin's projections, Nb's d orbitals hold 4.60 electrons, and dxy + dx²−y² − (dxz + dyz)/2 − dz² is +0.04, with z along the axis of Vzz. These counts move charge from anions to cations, so they compare only between sites with like neighbours, and to about 0.03 electron. A positive imbalance makes Vzz more positive, but uneven p orbitals, which aren't counted, often outweigh it.", "At Hf and Co, a coarser mesh of k-points may change the gradient by up to a quarter, or by 0.04 × 10²¹ V/m² where it is small.", "Where the asymmetry is near 1, Vzz's sign and axis say little."]}, "run_times": {"this_property": ["r²SCAN single point with electric field gradients (5 atoms, 5,184 k-points): 33 s on 16 vCPUs (Intel Xeon).", "r²SCAN single point with electric field gradients (5 atoms, 2,304 k-points): 63 s on 4 vCPUs (Intel Xeon).", "r²SCAN single point (5 atoms, 1,080 k-points): 37 s on 4 vCPUs (Intel Xeon).", "Together these used 15 vCPU-minutes."]}}